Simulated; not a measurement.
{"material": "amorphous SiO₂/largely crystalline HfO₂ with an oxide layer of W, at 3.6×10¹⁴ cations/cm²", "family": "thinner and thicker dipole layers between amorphous silica and largely crystalline hafnia", "design": {"dopant": "W", "codopant": null, "share": 50, "cations": 4}, "added_cations_1e14_per_cm2": {"W": 3.63}, "method": "Learned potentials made this structure. NEP89 quenched the two films, and PET-MAD relaxed them, and then, with every mass set to 25 u, melted the middle of the stack at 5000 K, held it at 3200 K for 4.5 ps, cooled it to 1400 K in 9 ps and then to 100 K, and relaxed it. r²SCAN at 500 eV (PAW, Γ point, dipole correction) then relaxed it for up to 12 steps, towards 0.12 eV/Å. Atoms tagged 0 stayed where the potentials put them, and those tagged 2 moved as one body. The undoped stacks' and crystalline oxides' values were calculated beforehand in the DFT code, with the same PAW files. A threshold shift is the vacuum step of a blank, which is the same stack with a layer of HfO₂, less this stack's. The blank's layer has as many cations as this one. What HSE06 adds to the blank is taken from a blank with eight. No cell was tested for whether bonds still join the silica to the hafnia.", "check_against_measurements": "At this dose the method failed its check. With La, Al and Y, mean shifts from the blank were 0.165 V off, where predicting no shift gives 0.166, though the three came out in the measured order. From the stack with no layer, which wasn't the check's zero, they were 0.05 V off. The measured values were interpolated or scaled from other doses, and the other elements and quantities are unchecked at this one. No measured shift was compared for W.", "limits": "There is no silicon channel, gate metal or fixed charge, and the layer was put at the interface by hand. The potentials have no explicit long-range electrostatics. PET-MAD's energies favour large dipoles more than r²SCAN's do, so it probably exaggerates differences between layers. The slab's free faces can set its gap. The melt's height is fixed by an assumed volume for each oxide, which the added thickness mostly repeats.", "note": "This is one small glass. Its step scatters from glass to glass by 0.6 to 1.2 V, depending on the layer, so only the mean of many is a prediction. A state's shares are as the DFT code divides it among the atoms, and another division would give other shares.", "zero_of_the_shifts": "The blank only adds HfO₂ to HfO₂, which should shift nothing, yet its vacuum step lies 0.21 ± 0.05 V from that of the stack with no layer, for an unknown cause. So the zero of these shifts is unsure by about that much, and those from the blank were mostly more negative than the measured ones. This layer's mean shift is negative from the blank and positive from the stack with no layer, so the calculation doesn't show which way it moves a threshold.", "threshold_shift_of_all_cells_V": {"mean": -0.189, "standard_error": 0.075, "cells": 126, "mean_from_the_stack_with_no_layer": 0.023}, "r2SCAN": {"vacuum_step_hafnia_less_silica_eV": -1.527, "slab_gap_eV": 3.548, "highest_filled_state_shares": {"O": 0.96, "Si": 0.0, "Hf": 0.04, "W": 0.0}, "lowest_empty_state_shares": {"O": 0.4, "Si": 0.0, "Hf": 0.18, "W": 0.42}, "threshold_shift_V": 0.214, "largest_force_left_eV_per_angstrom": 0.14, "dopants": {"W": {"effective_coordination_number": 4.38, "oxygen_bond_angstrom": 1.822, "share_of_its_oxygens_on_Si": 0.0, "share_of_its_oxygens_on_Hf": 0.95}}, "Si_O_Si_bridges": 48, "oxygens_on_one_Si": 0, "O_O_bonds": 0}, "structure_from_the_learned_potentials": {"cell_angstrom": [10.5, 10.5, 29.0], "elements": "O Si O Si O O O Si Si Si Si O O O O O O O Si O O O O O O O O Si Si O O O Si Si Si Si O O O O O Si O Si Si O O Si O O O Si Si Si O O Si O O O O O O O O O O Si Si O O Si O O O O Hf O Hf O Hf O O O O O O O Hf O O O O Hf O Hf Hf Hf Hf Hf O O O O O O O O Hf Hf O O O O O O O O Hf Hf O O Hf O Hf O O Hf O Hf O Hf O O Hf O Hf O Hf Hf O Hf O O W O O W O O O O O W W O O O O O", "tags": "1110001101110111100011001101110100101100111100011110000000010000010000011221121111111212211212212211222212111121112221121222222221121121221211221111111111111111", "positions_angstrom": [[8.317, 5.562, 12.269], [3.462, 2.282, 12.163], [6.524, 2.374, 10.184], [8.991, 2.382, 6.549], [5.299, 9.043, 7.448], [9.316, 6.219, 5.463], [2.425, 1.248, 12.883], [8.896, 0.838, 11.686], [4.609, 7.704, 8.031], [2.105, 4.865, 11.533], [6.391, 2.425, 11.815], [10.391, 1.333, 12.109], [9.418, 9.768, 7.81], [10.308, 1.95, 17.481], [7.141, 5.31, 9.955], [2.942, 6.3, 11.519], [4.362, 5.158, 9.715], [3.86, 3.095, 8.336], [1.38, 1.75, 6.908], [6.755, 5.609, 5.456], [2.966, 3.812, 12.426], [4.5, 7.707, 9.665], [10.026, 8.776, 5.462], [5.055, 3.831, 6.197], [3.334, 2.116, 10.563], [8.762, 1.068, 10.081], [8.08, 2.36, 7.903], [4.362, 6.452, 10.697], [9.79, 5.846, 11.654], [0.59, 4.988, 12.113], [10.437, 7.407, 7.661], [7.669, 1.608, 12.41], [5.292, 5.45, 6.129], [2.692, 6.386, 6.48], [2.72, 0.998, 9.586], [8.342, 5.941, 9.089], [5.639, 6.416, 11.714], [9.677, 5.731, 10.027], [0.071, 2.704, 6.821], [8.96, 0.892, 5.844], [1.955, 4.364, 9.983], [1.275, 0.459, 12.071], [1.024, 4.494, 18.218], [10.137, 8.792, 11.682], [9.948, 10.167, 6.312], [8.339, 5.241, 7.648], [8.464, 3.611, 5.63], [7.51, 1.546, 9.181], [8.837, 9.73, 11.965], [0.877, 9.45, 12.522], [4.486, 8.334, 17.306], [4.161, 2.634, 6.814], [5.199, 0.071, 7.963], [8.218, 5.172, 6.029], [0.951, 0.298, 6.31], [2.693, 2.35, 6.142], [10.4, 7.28, 6.03], [2.547, 5.174, 7.573], [3.906, 0.121, 8.941], [10.332, 8.693, 10.065], [8.208, 7.57, 8.93], [5.4, 6.366, 7.496], [3.919, 6.022, 5.446], [6.625, 0.3, 8.671], [1.715, 1.569, 8.471], [1.789, 0.134, 10.567], [4.995, 1.237, 6.837], [9.597, 8.398, 8.66], [3.162, 4.442, 8.901], [3.12, 7.67, 7.374], [1.366, 6.71, 5.628], [6.87, 5.346, 11.56], [2.674, 6.236, 15.064], [1.786, 9.737, 23.55], [1.788, 6.239, 23.554], [4.452, 1.244, 15.148], [3.597, 4.942, 19.515], [1.785, 2.736, 23.55], [6.436, 8.01, 16.538], [0.395, 6.368, 19.961], [4.12, 9.959, 15.93], [2.852, 6.741, 19.192], [5.425, 2.352, 19.856], [4.28, 3.918, 14.898], [5.837, 9.375, 15.325], [4.192, 4.489, 21.541], [4.277, 0.773, 17.795], [9.441, 4.495, 21.539], [2.937, 7.988, 23.126], [5.338, 9.934, 19.921], [1.484, 0.973, 18.915], [9.445, 7.987, 21.541], [0.09, 9.539, 19.894], [2.934, 0.987, 23.123], [6.712, 0.99, 21.737], [9.682, 4.842, 19.417], [0.351, 9.737, 22.021], [5.602, 6.239, 22.025], [4.595, 8.049, 19.302], [8.447, 8.066, 19.545], [9.438, 0.994, 21.538], [1.466, 4.489, 21.736], [9.478, 9.741, 23.489], [9.476, 2.742, 23.49], [5.181, 6.117, 19.916], [9.479, 6.239, 23.496], [7.949, 6.85, 15.607], [10.09, 7.311, 12.262], [1.542, 7.977, 15.203], [3.411, 0.82, 19.597], [6.716, 4.49, 21.735], [3.995, 4.821, 17.492], [0.023, 2.843, 19.931], [9.815, 7.742, 18.087], [4.188, 0.988, 21.54], [7.039, 6.238, 23.553], [4.229, 9.74, 23.498], [0.175, 6.547, 15.98], [4.712, 2.464, 16.529], [8.183, 0.989, 23.122], [6.624, 7.977, 18.629], [4.229, 6.236, 23.494], [8.188, 7.988, 23.125], [1.471, 7.988, 21.734], [2.934, 4.486, 23.124], [7.035, 2.741, 23.552], [6.719, 7.987, 21.736], [5.598, 2.74, 22.024], [7.037, 9.738, 23.551], [9.798, 0.951, 19.34], [8.154, 2.214, 18.836], [5.599, 9.738, 22.025], [8.149, 9.095, 16.821], [1.699, 8.533, 17.061], [0.349, 2.739, 22.021], [8.117, 10.21, 19.476], [8.186, 4.489, 23.124], [1.463, 0.988, 21.734], [1.296, 8.087, 18.971], [0.351, 6.24, 22.025], [6.546, 1.516, 17.08], [6.522, 0.936, 18.999], [4.194, 7.994, 21.543], [4.225, 2.738, 23.493], [7.858, 3.08, 16.977], [5.003, 1.892, 12.453], [2.554, 2.621, 16.707], [1.372, 2.732, 18.031], [2.871, 9.336, 19.522], [5.45, 6.48, 15.435], [6.297, 3.921, 16.6], [6.358, 3.98, 12.206], [10.19, 8.85, 14.963], [9.349, 7.791, 16.177], [4.094, 5.422, 15.755], [8.552, 2.697, 15.477], [2.914, 9.216, 14.622], [2.868, 2.95, 19.39], [8.819, 4.491, 17.627], [8.232, 6.138, 19.791]]}, "structure_after_r2SCAN": {"cell_angstrom": [10.5, 10.5, 29.0], "elements": "O Si O Si O O O Si Si Si Si O O O O O O O Si O O O O O O O O Si Si O O O Si Si Si Si O O O O O Si O Si Si O O Si O O O Si Si Si O O Si O O O O O O O O O O Si Si O O Si O O O O Hf O Hf O Hf O O O O O O O Hf O O O O Hf O Hf Hf Hf Hf Hf O O O O O O O O Hf Hf O O O O O O O O Hf Hf O O Hf O Hf O O Hf O Hf O Hf O O Hf O Hf O Hf Hf O Hf O O W O O W O O O O O W W O O O O O", "tags": "1110001101110111100011001101110100101100111100011110000000010000010000011221121111111212211212212211222212111121112221121222222221121121221211221111111111111111", "positions_angstrom": [[8.32, 5.491, 12.259], [3.451, 2.289, 12.164], [6.513, 2.362, 10.181], [8.991, 2.382, 6.549], [5.299, 9.043, 7.448], [9.316, 6.219, 5.463], [2.358, 1.301, 12.832], [8.863, 0.809, 11.672], [4.609, 7.704, 8.031], [2.123, 4.877, 11.534], [6.366, 2.397, 11.812], [10.356, 1.297, 12.089], [9.418, 9.768, 7.81], [9.962, 3.108, 17.496], [7.141, 5.298, 9.947], [2.956, 6.31, 11.511], [4.366, 5.159, 9.708], [3.86, 3.095, 8.336], [1.38, 1.75, 6.908], [6.755, 5.609, 5.456], [2.996, 3.828, 12.413], [4.515, 7.706, 9.663], [10.026, 8.776, 5.462], [5.055, 3.831, 6.197], [3.325, 2.101, 10.562], [8.748, 1.055, 10.074], [8.08, 2.36, 7.903], [4.377, 6.451, 10.695], [9.788, 5.822, 11.656], [0.609, 5.001, 12.113], [10.437, 7.407, 7.661], [7.646, 1.579, 12.405], [5.292, 5.45, 6.129], [2.692, 6.386, 6.48], [2.711, 0.984, 9.589], [8.342, 5.941, 9.089], [5.656, 6.404, 11.707], [9.677, 5.727, 10.027], [0.071, 2.704, 6.821], [8.96, 0.892, 5.844], [1.963, 4.363, 9.988], [1.251, 0.454, 12.051], [0.633, 5.66, 18.255], [10.111, 8.769, 11.672], [9.948, 10.167, 6.312], [8.339, 5.241, 7.648], [8.464, 3.611, 5.63], [7.503, 1.548, 9.176], [8.809, 9.699, 11.933], [0.847, 9.434, 12.563], [4.089, 9.281, 17.363], [4.161, 2.634, 6.814], [5.199, 0.071, 7.963], [8.218, 5.172, 6.029], [0.951, 0.298, 6.31], [2.693, 2.35, 6.142], [10.4, 7.28, 6.03], [2.547, 5.174, 7.573], [3.906, 0.121, 8.941], [10.344, 8.679, 10.065], [8.208, 7.57, 8.93], [5.4, 6.366, 7.496], [3.919, 6.022, 5.446], [6.625, 0.3, 8.671], [1.715, 1.569, 8.471], [1.777, 0.097, 10.562], [4.995, 1.237, 6.837], [9.597, 8.398, 8.66], [3.162, 4.442, 8.901], [3.12, 7.67, 7.374], [1.366, 6.71, 5.628], [6.867, 5.314, 11.552], [2.301, 7.14, 15.182], [1.378, 10.901, 23.582], [1.38, 7.403, 23.586], [3.806, 2.145, 15.136], [3.195, 6.103, 19.536], [1.377, 3.9, 23.582], [6.051, 9.096, 16.568], [-0.038, 7.578, 19.969], [3.543, 10.857, 16.048], [2.442, 7.895, 19.225], [5.041, 3.451, 19.86], [3.931, 4.926, 14.89], [5.356, 10.501, 15.491], [3.784, 5.653, 21.572], [3.917, 1.857, 17.826], [9.033, 5.658, 21.571], [2.529, 9.152, 23.157], [4.942, 11.083, 19.961], [1.107, 2.127, 18.949], [9.037, 9.151, 21.573], [-0.284, 10.687, 19.92], [2.526, 2.151, 23.154], [6.304, 2.154, 21.769], [9.285, 6.012, 19.435], [-0.057, 10.901, 22.052], [5.194, 7.402, 22.056], [4.238, 9.185, 19.346], [8.117, 9.238, 19.591], [9.03, 2.157, 21.57], [1.058, 5.653, 21.768], [9.07, 10.905, 23.52], [9.068, 3.905, 23.522], [4.789, 7.269, 19.948], [9.071, 7.403, 23.528], [7.596, 7.863, 15.726], [10.028, 7.303, 12.264], [1.177, 8.881, 15.129], [3.039, 1.982, 19.622], [6.308, 5.654, 21.766], [3.654, 5.991, 17.553], [-0.376, 4.0, 19.956], [9.445, 9.044, 18.079], [3.78, 2.152, 21.572], [6.631, 7.402, 23.585], [3.821, 10.904, 23.53], [-0.16, 7.663, 16.186], [4.301, 3.412, 16.404], [7.775, 2.153, 23.154], [6.278, 9.184, 18.648], [3.821, 7.4, 23.525], [7.78, 9.152, 23.156], [1.063, 9.152, 21.766], [2.526, 5.65, 23.156], [6.627, 3.905, 23.583], [6.311, 9.151, 21.768], [5.19, 3.904, 22.056], [6.629, 10.901, 23.583], [9.412, 2.105, 19.362], [7.758, 3.297, 18.793], [5.191, 10.902, 22.057], [7.777, 10.231, 16.683], [1.439, 9.749, 16.949], [-0.059, 3.903, 22.053], [7.736, 11.35, 19.494], [7.778, 5.653, 23.156], [1.055, 2.152, 21.765], [0.947, 9.275, 18.895], [-0.057, 7.404, 22.056], [6.166, 2.615, 17.028], [6.12, 2.042, 18.971], [3.786, 9.158, 21.575], [3.817, 3.902, 23.524], [7.429, 4.21, 16.958], [4.984, 1.853, 12.452], [2.198, 3.778, 16.768], [0.996, 3.898, 18.076], [2.501, 10.487, 19.495], [5.089, 7.575, 15.41], [5.856, 5.021, 16.557], [6.328, 3.954, 12.191], [9.83, 9.784, 14.833], [8.969, 8.901, 16.172], [3.81, 6.431, 15.789], [8.173, 3.856, 15.475], [2.693, 9.931, 14.59], [2.471, 4.108, 19.443], [8.393, 5.584, 17.672], [7.842, 7.304, 19.768]]}, "run_times": ["melt and quench of 2 cells with the learned potential PET-MAD, 64 runs (160 atoms): 2,167 to 4,503 s each on 4 vCPUs (AMD EPYC, Intel Xeon).", "r²SCAN relaxation, 128 runs (160 atoms): 120 to 863 s each on 16 vCPUs (AMD EPYC, Intel Xeon).", "HSE06 single point, 4 runs (160 atoms): 440 to 1,287 s each on 16 vCPUs (AMD EPYC, Intel Xeon)."]}